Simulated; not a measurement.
{"formula": "Mg6GaBi", "space_group": "Amm2", "property": "relaxed structure and formation energy", "method": {"name": "r²SCAN", "program": "our DFT code", "known_error": "On alloys and other crystals with few anions or none in our tests, it missed measured formation enthalpies by 0.05 eV per atom and volumes by 1.5% on average. Its competing phases and elements may have used any of our builds. Put on one zero, their energies agreed within 0.13 meV per atom in nine of ten, but about one magnetic run in fifty ended in another state."}, "notes": ["The values with spin–orbit coupling rest on a further run, with no atom moved. All the others leave it out. In our tests on six compounds, our DFT code and VASP differed by 0.01 eV per atom on average in the coupling's effect on the formation energy.", "The hull is built from a list of measured and predicted phases of these elements, in the same method. Most of those were relaxed by a learned potential and then loosely by DFT, which in a few left the potential's cell as it was.", "Without spin–orbit coupling, which lowers free atoms of Tl, Pb, Bi and Po, the cohesive energy is too high.", "The states at the Fermi level are averaged over about 0.1 eV.", "A label such as Mg1 counts that element's sites, in the structure's order.", "The formation energy is relative to hcp Mg, α-Ga and rhombohedral Bi."], "values": {"formation_energy_eV_per_atom": -0.036, "energy_above_hull_meV_per_atom": 127, "cohesive_energy_eV_per_atom": 1.96, "band_gap_eV": 0.0, "states_at_fermi_level_per_eV_per_atom": 0.35, "unenhanced_sommerfeld_coefficient_mJ_per_K2_per_mol_of_atoms": 0.82, "density_g_per_cm3": 3.9, "volume_Å3_per_atom": 22.61, "magnetic_order": "none", "formation_energy_with_spin_orbit_eV_per_atom": -0.026, "band_gap_with_spin_orbit_eV": 0.0, "states_at_fermi_level_with_spin_orbit_per_eV_per_atom": 0.35, "dimensions_of_bonding": 3, "is_polar": true, "nearest_neighbours_Å": {"Mg–Ga": 2.93, "Mg–Mg": 3.03, "Mg–Bi": 3.1}, "neighbours": {"Mg1": "2 Ga at 3.12 Å and 10 Mg at 3.16 to 3.24 Å [anticuboctahedron]", "Mg2": "2 Bi at 3.10 Å and 10 Mg (6 at 3.15, 2 at 3.19 and 2 at 3.27 Å)", "Mg3": "2 Ga at 2.93 and 3.50 Å, 8 Mg at 3.06 to 3.26 Å and 2 Bi at 3.14 Å [anticuboctahedron]", "Mg4": "8 Mg at 3.03 to 3.27 Å, 2 Ga at 3.05 Å and 2 Bi at 3.21 and 3.22 Å [anticuboctahedron]", "Ga": "10 Mg (8 at 2.93 to 3.12 and 2 at 3.50 Å) and 2 Bi at 3.47 Å [anticuboctahedron]", "Bi": "10 Mg at 3.10 to 3.22 Å and 2 Ga at 3.47 Å [anticuboctahedron]"}, "lowest_mixture_of_other_formulas": [{"formula": "Mg5Ga2", "space_group": "Ibam", "share_of_atoms": 0.438, "formation_energy_eV_per_atom": -0.142, "structure_is_from": "the Materials Project"}, {"formula": "Mg3Bi2", "space_group": "Ia-3", "share_of_atoms": 0.312, "formation_energy_eV_per_atom": -0.324, "structure_is_from": "the Materials Project"}, {"formula": "Mg", "share_of_atoms": 0.25}], "energy_above_that_mixture_meV_per_atom": 127}, "structure": {"cell": {"a": 5.186, "b": 6.194, "c": 11.259}, "sites": [["Mg", "2a", 0, 0, 0], ["Mg", "2b", 0.5, 0, 0.1654], ["Mg", "4d", 0, 0.2472, 0.2478], ["Mg", "4e", 0.5, 0.2444, 0.423], ["Ga", "2a", 0, 0, 0.4696], ["Bi", "2b", 0.5, 0, 0.674]], "relaxed_in": "r²SCAN", "before_relaxation": {"source": "a calculated one from the Materials Project", "space_group": "Amm2", "cell": {"a": 5.306, "b": 6.289, "c": 11.184}, "sites": [["Mg", "2a", 0, 0, 0], ["Mg", "2b", 0.5, 0, 0.1638], ["Mg", "4d", 0, 0.2458, 0.2499], ["Mg", "4e", 0.5, 0.246, 0.4192], ["Ga", "2a", 0, 0, 0.4829], ["Bi", "2b", 0.5, 0, 0.6688]]}}, "notes_on_the_results": {"notes": ["DFT reaches this structure both by itself and after a learned potential has taken the relaxation's first steps. No distortion of lower symmetry was looked for, except any that an order of spins or orbitals brings, so the crystal may be unstable against one.", "Another structure of this formula, one from the Materials Project in space group Amm2 too, lies 3 meV per atom above the crystal, which counts as a tie, and has nearly the same volume.", "No moments survive from a start with parallel spins."]}, "run_times": {"relaxation_and_ground_state": ["The learned potential PET-MAD, first guess at the structure, which DFT may not use (8 atoms): 11 s on 4 vCPUs (AMD EPYC).", "Our DFT code, r²SCAN single point, 5 runs (8 atoms): from 6 s (200 k-points, light settings) to 22 s (200 k-points, spin-polarised, light settings) on 4 vCPUs, summing to 68 s.", "Our DFT code, r²SCAN relaxation, 2 runs (8 atoms): 16 s (216 k-points, 6 steps) and 24 s (504 k-points, 5 steps) on 16 vCPUs (Intel Xeon).", "Our DFT code, r²SCAN relaxation (8 atoms, 96 k-points, 5 steps): 18 s on 4 vCPUs (Intel Xeon).", "Our DFT code, r²SCAN single point with band energies (8 atoms, 240 k-points, bands at 211 k-points): 12 s on 16 vCPUs (Intel Xeon).", "Our DFT code, r²SCAN single point with density of states (8 atoms, 150 k-points, 1,200-point k-mesh for the density of states): 16 s on 16 vCPUs (Intel Xeon).", "Our DFT code, r²SCAN+SOC single point with density of states (8 atoms, 150 k-points, 1,200-point k-mesh for the density of states): 26 s on 16 vCPUs (Intel Xeon).", "Together these used 32 vCPU-minutes."]}}